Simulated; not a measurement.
{"formula": "ZrRu", "space_group": "Pm-3m", "property": "relaxed structure and ground state", "method": {"name": "r²SCAN", "program": "dft", "in_general": "The crystal is relaxed with density functional theory in a plane-wave PAW code, using r²SCAN, a meta-GGA functional, with spin. DFT starts from a learned potential's guess (PET-MAD or PET-OMat) where that lies near the starting structure, and from the starting structure too where the guess goes far. A few collinear magnetic orders are tried wherever a moment survives, and the relaxation keeps the starting symmetry unless such an order lowers it. All this is at 0 K, for perfectly ordered crystals, without zero-point energy, spin–orbit coupling, a Hubbard U or long-range dispersion forces."}, "values": {"volume_Å3_per_atom": 17.31, "density_g_per_cm3": 9.22, "formation_energy_eV_per_atom": -0.72, "cohesive_energy_eV_per_atom": 6.71, "band_gap_eV": 0.0, "magnetic_order": "none"}, "structure": {"cell": {"a": 3.259}, "sites": [["Zr", "1a", 0, 0, 0], ["Ru", "1b", 0.5, 0.5, 0.5]], "relaxed_in": "r²SCAN", "starting_structure": "a measured one from the Crystallography Open Database", "before_relaxation": {"space_group": "Pm-3m", "cell": {"a": 3.25}, "sites": [["Zr", "1a", 0, 0, 0], ["Ru", "1b", 0.5, 0.5, 0.5]]}}, "measured": ["Measured at an unlisted temperature: a = 3.250 Å (Zeitschrift für Metallkunde 54, 455, 1963; COD 1539013). The relaxed volume is 0.8% larger."], "notes_on_the_results": {"notes": ["Relaxed ZrRu: space group Pm-3m, 2 atoms in the primitive cell, 17.31 Å³ per atom, 9.22 g/cm³", "Neighbours: Zr has 8 Ru at 2.82 Å and 6 Zr at 3.26 Å. Ru has 8 Zr at 2.82 Å and 6 Ru at 3.26 Å.", "Formation energy: −0.720 eV per atom, from ω-Zr (space group P6/mmm, lower in r²SCAN than its usual form) and hcp Ru (space group P6_3/mmc).", "Cohesive energy: 6.71 eV per atom, from free atoms. The elements' own are Zr 5.69, Ru 6.30. The calculated values leave out spin–orbit coupling, which lowers the cohesive energy of this crystal by 0.15 eV per atom, to 6.56. That estimate has only the changes in the elements' own cohesive energies.", "Magnetism: no moments. No lower state came from starting with parallel spins. The first, coarse run had moments, which died in the relaxation.", "Band gap (r²SCAN): none, so it is a metal. Its electrons could fill whole bands, but these overlap the next by at least 1.76 eV. The density of states at the Fermi level, averaged over about 0.1 eV, is 0.23 per eV per atom."]}, "run_times": {"this_calculation": ["r²SCAN single point, 4 runs (2 atoms): from 1 s (1,458 k-points, light settings) to 5 s (1,458 k-points, spin-polarised, light settings) on 4 vCPUs (Intel Xeon), summing to 14 s.", "r²SCAN relaxation, 3 runs (2 atoms): from 16 s to 39 s (both of those: 2,916 k-points, spin-polarised, 5 steps) on 4 vCPUs, summing to 77 s.", "r²SCAN single point with band energies (2 atoms, 1,372 k-points, bands at 204 k-points): 2 s on 4 vCPUs (AMD EPYC).", "Together these used 6.2 vCPU-minutes."]}}